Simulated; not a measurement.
{"formula": "Ba3Np2O7", "space_group": "I4/mmm", "property": "magnetic ordering temperature, exchange couplings and magnons", "method": {"name": "r²SCAN+U (U = 1 eV on Np) fit to collinear orders' energies, with a classical Monte Carlo", "program": "The DFT code and UppASD 6.0.2", "known_error": "Our tests had too few crystals with such spins to give its error."}, "notes": ["The couplings are from the energies of collinear orders, with the relaxed crystal held. 13 runs were made, in cells of up to 24 atoms. The k-meshes have 24 to 49 points.", "The Curie–Weiss temperature is much rougher than an ordering temperature, and can have the wrong sign where couplings compete.", "With the same couplings, quantum spins S would have mean-field and Curie–Weiss temperatures (S + 1)/S times as large as these classical ones.", "With a U the couplings and magnons may still be too strong. Classical spins order too low, which can hide that in the temperature.", "The remaining notes are on the crystal's structure and ground state.", "The ground state's moments on neptunium are the spins alone, without the orbital moments that spin–orbit coupling brings. The real moments on neptunium, and their order, may be quite different, or they may vanish.", "With spin–orbit coupling a gap in r²SCAN+U is usually too narrow, so it needn't be nearer the real one than the gap without.", "r²SCAN+U can choose the wrong magnetic order, or give one to a crystal that really has none."], "caution": "Some of these results are doubtful; see the notes after them.", "structure": {"cell": {"a": 4.448, "c": 22.287}, "sites": [["Ba", "2a", 0, 0, 0], ["Ba", "4e", 0, 0, 0.1873], ["Np", "4e", 0, 0, 0.4], ["O", "2b", 0, 0, 0.5], ["O", "4e", 0, 0, 0.3], ["O", "8g", 0, 0.5, 0.0981]], "relaxed_in": "r²SCAN+U (U = 1 eV on Np)", "starting_structure": "a calculated one from the Alexandria database"}, "values": {"neel_temperature_K": null}, "ground_state": {"method": "r²SCAN+U", "program": "dft", "energy_above_hull_meV_per_atom": 26, "magnetic_order": "antiferromagnetic"}, "notes_on_the_results": {"notes": ["Because of the f moments of Np, none of the figures below is given as a value.", "They are fitted to E = −Σ J e·e over pairs of unit vectors, so a positive J favours parallel spins. There are 6 couplings, out to 7.7 Å, which take in those of longer bonds. The fit misses the energies by 0.01 meV per spin, where those energies span 9.3 meV per spin. The spins are Np 3.0 μB, by the orders' net moments. Spin–orbit coupling is left out, and the functional describes the f moments of Np badly, so what follows may be far from the truth.", "The chief couplings in meV, each with the first atom's number of such neighbours and how their spins lie: Np–Np −2.07 (1 at 4.45 Å, opposed), −1.78 (4 at 4.45 Å, opposed), −0.04 (4 at 6.29 Å, parallel), −0.02 (4 at 6.29 Å, parallel), −0.01 (4 at 7.39 Å, half opposed), −0.01 (4 at 7.71 Å, opposed).", "All of one atom's couplings add up to: Np +8.95 meV. In such a sum each counts as positive where it favours this order. In the model, parallel spins lie 9.2 meV per spin above this order, with the structure held.", "In the model this order is stable against every small turn, so no spiral, canting or other order lies lower.", "In a classical Monte Carlo (UppASD) it orders at 18 K, against 35 K in mean field. In one direction its order has next to no stiffness, since its layers or chains are hardly coupled or since couplings cancel, and a lone layer or chain of such spins never quite orders. So the Monte Carlo's figure is only an estimate: the temperature at which the order spreads across the finite sample that was simulated, or across one of its layers. Whether and where the real crystal orders would depend on its anisotropy and on quantum fluctuations, which are left out. The Curie–Weiss temperature is −37 K for these classical spins.", "Magnons, by UppASD's linear spin-wave theory without anisotropy: their band is 6.0 meV wide, and long waves travel at 2.5 km/s in the fastest direction. The long waves' speed in the slowest direction couldn't be settled."]}, "run_times": {"this_property": ["r²SCAN+U single point, 9 runs (spin-polarised): from 19 s (24 atoms, 25 k-points) to 67 s (12 atoms, 49 k-points) on 4 vCPUs, summing to 4.9 min.", "r²SCAN+U single point, 4 runs (24 atoms, 25 k-points, spin-polarised): 15 to 40 s each on 16 vCPUs (Intel Xeon), summing to 96 s.", "UppASD, classical Heisenberg Monte Carlo temperature scan with the model's ground state and spin waves (4 spins and 42 couplings per cell, supercells of some thousands of spins): 43 s on 16 vCPUs (AMD EPYC).", "Together these used 57 vCPU-minutes."]}}